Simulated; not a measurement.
{"formula": "ZrAl3", "space_group": "I4/mmm", "property": "surface energy and work function", "of": {"face": "(1 0 1)", "termination": "half a plane of Al, with Al at 0.49 Å, Al at 0.97 Å and Zr at 1.48 Å beneath it as cut"}, "method": {"name": "r²SCAN on a slab", "program": "dft", "known_error": "In our r²SCAN tests, work functions were 0.2 eV too low on average and up to 0.7 (37 faces of 16 crystals), and five elements' mean surface energies within 21% of measurement; compounds' are untested."}, "notes": ["The surface stress is rough: in our test on one face of a metal, it went from 0.8 to 1.9 N/m with the mesh and the thickness.", "The cut leaves half of one plane on each side, and a face that ends in a whole plane can have very different values.", "The cut breaks 28.3 Al–Al (2.83 to 2.94 Å) and 22.6 Zr–Al (2.83 to 3.02 Å) bonds per nm², for the two new faces together.", "The slab is bare and stoichiometric. A learned potential (PET-OMat) chose its cut and starting positions, from which r²SCAN relaxed it. A reconstruction may have been missed, and no other thickness was tried."], "caution": "The crystal's structure or ground state is in some doubt; see the notes after the results.", "values": {"surface_energy_J_per_m2": 1.84, "work_function_eV": 4.44, "tensile_surface_stress_averaged_over_directions_N_per_m": 1.7, "outer_atoms_move_out_from_slab_middle_A": {"Al": 0.01}}, "measured": ["Measured on ZrAl3 (phase not stated): work function 3.31 eV (1400 K, approximate)."], "structure": {"cell": {"a": 4.001, "c": 17.23}, "sites": [["Zr", "4e", 0, 0, 0.1189], ["Al", "4c", 0, 0.5, 0], ["Al", "4d", 0, 0.5, 0.25], ["Al", "4e", 0, 0, 0.3746]], "relaxed_in": "r²SCAN", "starting_structure": "a measured one from the Crystallography Open Database", "slab": {"atoms": 48, "thickness_A": 11.7, "surface_cell": {"a": 4.0, "b": 17.69, "gamma": 90.0}}}, "ground_state": {"method": "r²SCAN", "program": "dft", "energy_above_hull_meV_per_atom": 0, "magnetic_order": "none"}, "notes_on_the_results": {"notes": ["Another cut of this face gives 1.85 J/m², as the mean of its two sides.", "Another cut of this face gives 1.8 J/m², as the mean of its two sides.", "The remaining notes are on the crystal's structure and ground state.", "Only estimates put some other structures of this formula higher, so one may still be lower. They rest on stored DFT results in the DFT code's r²SCAN."]}, "run_times": {"this_property": ["The learned potential PET-OMat, first guess at the structure, which DFT may not use (8 atoms): 7 s on 4 vCPUs (Intel Xeon).", "The learned potential PET-OMat, screening and relaxations of candidate slabs, 3 runs (at most 112 atoms): from 23 s (1 face) to 2.1 min (14 faces) on 16 vCPUs (Intel Xeon), summing to 3.1 min.", "r²SCAN relaxation in a fixed cell, 5 runs (cell with vacuum): from 10 s (16 atoms, 81 k-points, 6 steps) to 65 s (48 atoms, 20 k-points, 6 steps) on 16 vCPUs (AMD EPYC), summing to 3.4 min.", "r²SCAN single point, 7 runs: from 21 s (16 atoms, 952 k-points) to 71 s (48 atoms, 42 k-points, cell with vacuum) on 16 vCPUs (AMD EPYC), summing to 5.1 min.", "r²SCAN single point, 3 runs: from 25 s (16 atoms, 196 k-points, cell with vacuum) to 48 s (8 atoms, 1,428 k-points) on 4 vCPUs (AMD EPYC), summing to 1.8 min.", "Together these used 3.2 vCPU-hours.", "These runs were for 5 cuts of its faces together."]}}